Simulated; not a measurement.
{"formula": "Sr2Pd3CuGe4", "space_group": "P-4m2", "property": "orbital make-up of the electronic states", "method": {"name": "r²SCAN, with Löwdin's projections of the states", "program": "our DFT code", "known_error": "In our tests on 61 crystals, our DFT code and VASP agreed within 0.05 eV on a centre and 1 point on a share nine times in ten, but another choice of orbitals often changes a share by 10 to 60% of itself, and typically moves a centre by 0.1 eV, or by 0.3 for an early metal's d and 0.7 for a metal's p."}, "notes": ["Our DFT code projects the states on free atoms' orbitals, made orthogonal by Löwdin's method, and our own script averages over energy, so counts and shares are approximate.", "A shell's centre is the mean energy of the middle 80% of its filled states, over all its element's atoms, and its marks are the means around their 10% and 90% points. Its count includes its share of the bonds, so a formally empty shell has one too.", "Energies are from the Fermi level, and states are counted down to −12 eV, or −17 for Ge 4s and Ge 4p. A shell may have gaps between its marks, so its centre is a mean and needn't be a level. Weight in a distant band can pull a mark far out, and the centre too.", "Densities of states are of both spins, and are converged to about 5%, except beside narrow peaks and in dips. Those at the Fermi level are averaged over about 0.1 eV, so beside a steep edge they take in its tail.", "The rest of the states lies in shells that aren't named, such as most elements' outer s, or in no orbital, as between the atoms. Most metals' empty p shells aren't projected on, so their neighbours' counts and shares take in part of that weight.", "The empty d shell of Sr is projected on for the shares, and not for the counts.", "The d shell of Sr is wide enough to take in part of the neighbours' states, so its weight at the Fermi level can be too high."], "structure": {"cell": {"a": 4.367, "c": 10.256}, "sites": [["Sr", "2g", 0, 0.5, 0.2531], ["Pd", "1a", 0, 0, 0], ["Pd", "1b", 0.5, 0.5, 0], ["Pd", "1c", 0.5, 0.5, 0.5], ["Cu", "1d", 0, 0, 0.5], ["Ge", "2g", 0, 0.5, 0.6201], ["Ge", "2g", 0, 0.5, 0.8771]], "relaxed_in": "r²SCAN", "starting_structure": "a calculated one, made by putting other elements into a structure from the Materials Project or the Crystallography Open Database and relaxing it with the learned potential PET-OMat"}, "values": {"filled_shells": {"Pd 4d": {"electrons_per_atom": 9.3, "centre_eV": -3.47, "lower_mark_eV": -4.9, "upper_mark_eV": -1.8}, "Cu 3d": {"electrons_per_atom": 9.7, "centre_eV": -3.14, "lower_mark_eV": -4.0, "upper_mark_eV": -2.3}, "Ge 4s": {"electrons_per_atom": 1.5, "centre_eV": -8.75, "lower_mark_eV": -10.3, "upper_mark_eV": -2.8}, "Ge 4p": {"electrons_per_atom": 3.2, "centre_eV": -2.98, "lower_mark_eV": -5.6, "upper_mark_eV": -0.5}}, "states_at_the_fermi_level_per_eV_per_atom": 0.48, "mean_states_per_eV_per_atom_in_ranges_from_the_fermi_level": {"−1.5 to 0 eV": 0.54, "−0.3 to 0 eV": 0.52, "0 to 0.3 eV": 0.46, "0 to 1.5 eV": 0.34}, "shares_at_the_fermi_level_percent": {"Ge 4p": 44, "Pd 4d": 23, "Sr 4d": 19, "Ge 4s": 4, "Cu 3d": 3, "the rest": 7}, "states_at_the_fermi_level_per_eV_per_atom_of_its_element": {"Sr 4d": 0.45, "Pd 4d": 0.37, "Cu 3d": 0.15, "Ge 4s": 0.051, "Ge 4p": 0.53}}, "ground_state": {"method": "r²SCAN", "program": "our DFT code", "energy_above_hull_meV_per_atom": 8, "magnetic_order": "none"}, "notes_on_the_results": {"notes": ["Within 1.5 eV of the Fermi level the density of states, per eV and atom and averaged over about 0.1 eV, is highest (0.71) at −1.45 eV. It stays above half of that from −1.68 to +0.47 eV, which reaches beyond those 1.5 eV. Within 1.5 eV of the Fermi level it is lowest (0.26) at the upper end of that range."]}, "run_times": {"this_property": ["Our DFT code, r²SCAN single point with density of states, 2 runs (10 atoms, 256 k-points, 1,575-point k-mesh for the density of states): 35 to 36 s each on 16 vCPUs (AMD EPYC).", "Of these, the runs added for the analysis of the shells (methods run: r²SCAN) used 9.6 vCPU-minutes.", "Of these, the runs added for the analysis of the Fermi level (methods run: r²SCAN) used 9.3 vCPU-minutes.", "A calculation may also rest on runs that weren't added for it."]}}